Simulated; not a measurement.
{"material": "amorphous Al₀.₆Ta₀.₄O₁.₁₆N₀.₅ on Si", "family": "amorphous insulators on silicon, germanium and other cubic channels", "design": {"channel": "Si", "host": "Al", "guest": "Ta", "share": 0.4, "nitrogen": 0.3}, "what": "one periodic stack of amorphous Al₀.₆Ta₀.₄O₁.₁₆N₀.₅ and Si(001), with two interfaces", "formula": "Al29Ta19N28O65Si88", "method": "A stack is periodic, with two abrupt interfaces on Si(001), and has no native oxide, interlayer, hydrogen or fixed charge. The insulator has just enough extra anions to take the electrons of the faces' cut bonds. The insulator was melted and quenched between the faces by the learned potential PET-MAD, with every mass set to 25 u, under restraints that keep the channel whole, its back bonds free of anions, the anions apart and the film unpolarised. Then r²SCAN relaxed it for up to about eight steps at one k-point, with the channel's inner planes held, and lined up the two sides by the potentials at their atoms. The insulator's edges are medians over 6 cells of the glass alone, which PET-MAD quenched and r²SCAN relaxed. They are from PBE0 with 1/ε∞ of exact exchange, in one snapshot of PET-MAD's zero-point and 300 K vibrations. The channel's edges are HSE06's at r²SCAN's lattice, with the valence edge raised as spin–orbit coupling raises r²SCAN's. The code is our DFT code, but for the channel's lattice and spin–orbit shift and the glass's ε∞, which are VASP's.", "check_against_measurements": {"summary": "This method failed its check, against internal photoemission from one group on 12 channels and photoemission from seven groups on silicon. Between channels, a change in the insulator's conduction edge over the channel's valence edge was 0.68 eV off (root mean square), where 0.5 was allowed and predicting no change gives 0.70. A change of insulator was 0.69 eV off for electrons, against 0.64, and 0.87 for holes, against 0.92. Without silica, both were about twice as far off as predicting no change. Against internal photoemission, the conduction edges of insulators other than silica lay 0.5 eV too low on silicon, on average, and 0.5 eV too high on germanium. Barriers for holes were 0.7 eV too high on average, and Al₂O₃'s and HfO₂'s on silicon 0.9 to 2.3 eV too high. Nine of the alloy channels weren't compared, SiGe among them. The channel's gap, which the barrier for electrons subtracts, is unchecked, as are the density, the permittivity and the bonds.", "properties": {}}, "caveats": ["The potential feels no long-range field, and it sets where the ions near the interface end up, and so the interface's dipole. Melting eight pairs again in r²SCAN moved their mean barriers by up to 0.7 eV, and the standard errors leave that out.", "A stack has a gap if r²SCAN gives it over 0.3 eV at its one k-point. The others are averaged in, and the mean is unsound if they are the majority.", "By our own rule, a cell is partly crystallised if its cations' strongest Bragg peak is over half a perfect crystal's. Glassy ones have 0.15 to 0.4 of it, and some lie between.", "The hybrid's gaps of these glasses can miss those of real films by about 2 eV either way. Silica's is 9.9 eV against a measured 8.9 (Afanas'ev and Stesmans, 2000)."], "why_null": "On silicon, melts by this potential put the conduction edges of Al₂O₃, AlN and ZrO₂ 0.9 to 1.7 eV below those from internal photoemission, so such melts' barriers are left null where the cations are mostly Al or mostly Zr.", "against_photoemission": "This very pair wasn't compared. In the check's Al₂O₃ on Si, the insulator's conduction edge over the channel's valence edge is 1.37 eV below the median of 4 series of measurements (whose values span 0.6 eV), and the barrier for holes is 1.87 eV above the median of 6 series of measurements (whose values span 1.0 eV). Nitrogen moves the valence edge, and this design may miss by another amount.", "this_stack": {"electron_barrier_ev": null, "hole_barrier_ev": null, "r2scan_gap_at_one_k_point_ev": 0.116}, "mean_of_all_stacks": {"electron_barrier_ev": null, "hole_barrier_ev": null, "percent_with_a_gap": 60.0}, "partly_crystallised": false, "strongest_bragg_peak_of_the_cations": 0.257, "mean_atom_of_the_channel_faces": {"bonds_to_insulator_anions": 1.875, "bonds_to_insulator_cations": 0.062, "bonds_along_the_face": 0.125, "share_with_under_four_bonds": 0.0}, "largest_force_left_ev_angstrom": 0.085, "quench_ps": 13.8, "structure_from_learned_potential": {"lattice_angstrom": [[10.88, 0.0, 0.0], [0.0, 10.88, 0.0], [0.0, 0.0, 31.028]], "sites_fractional": [["Si", 0.9898, 0.9957, 0.4337], ["Si", 0.1912, 0.2205, 0.4455], ["Si", 0.9606, 0.4986, 0.4409], ["Si", 0.3087, 0.7767, 0.441], ["Si", 0.5043, 0.979, 0.4434], ["Si", 0.8059, 0.2615, 0.4412], ["Si", 0.5253, 0.478, 0.4475], ["Si", 0.7867, 0.7961, 0.4405], ["Si", 0.1152, 0.3819, 0.3991], ["Si", 0.3682, 0.1217, 0.4044], ["Si", 0.1354, 0.8673, 0.3987], ["Si", 0.4003, 0.6193, 0.399], ["Si", 0.6326, 0.3532, 0.3991], ["Si", 0.8878, 0.1294, 0.388], ["Si", 0.6294, 0.8769, 0.3941], ["Si", 0.8688, 0.6361, 0.3935], ["Si", 0.0088, 0.2601, 0.3485], ["Si", 0.2507, 0.0014, 0.3539], ["Si", 0.006, 0.7501, 0.3515], ["Si", 0.2543, 0.5025, 0.3554], ["Si", 0.4943, 0.2433, 0.3547], ["Si", 0.7507, 0.0036, 0.35], ["Si", 0.5051, 0.7492, 0.351], ["Si", 0.7439, 0.4973, 0.353], ["Si", 0.125, 0.125, 0.3068], ["Si", 0.375, 0.375, 0.3068], ["Si", 0.125, 0.625, 0.3068], ["Si", 0.375, 0.875, 0.3068], ["Si", 0.625, 0.125, 0.3068], ["Si", 0.875, 0.375, 0.3068], ["Si", 0.625, 0.625, 0.3068], ["Si", 0.875, 0.875, 0.3068], ["Si", 0.0, 0.0, 0.263], ["Si", 0.25, 0.25, 0.263], ["Si", 0.0, 0.5, 0.263], ["Si", 0.25, 0.75, 0.263], ["Si", 0.5, 0.0, 0.263], ["Si", 0.75, 0.25, 0.263], ["Si", 0.5, 0.5, 0.263], ["Si", 0.75, 0.75, 0.263], ["Si", 0.125, 0.375, 0.2191], ["Si", 0.375, 0.125, 0.2191], ["Si", 0.125, 0.875, 0.2191], ["Si", 0.375, 0.625, 0.2191], ["Si", 0.625, 0.375, 0.2191], ["Si", 0.875, 0.125, 0.2191], ["Si", 0.625, 0.875, 0.2191], ["Si", 0.875, 0.625, 0.2191], ["Si", 0.0, 0.25, 0.1753], ["Si", 0.25, 0.0, 0.1753], ["Si", 0.0, 0.75, 0.1753], ["Si", 0.25, 0.5, 0.1753], ["Si", 0.5, 0.25, 0.1753], ["Si", 0.75, 0.0, 0.1753], ["Si", 0.5, 0.75, 0.1753], ["Si", 0.75, 0.5, 0.1753], ["Si", 0.125, 0.125, 0.1315], ["Si", 0.375, 0.375, 0.1315], ["Si", 0.125, 0.625, 0.1315], ["Si", 0.375, 0.875, 0.1315], ["Si", 0.625, 0.125, 0.1315], ["Si", 0.875, 0.375, 0.1315], ["Si", 0.625, 0.625, 0.1315], ["Si", 0.875, 0.875, 0.1315], ["Si", 0.999, 0.002, 0.0888], ["Si", 0.2482, 0.2528, 0.0886], ["Si", 0.9958, 0.5044, 0.0863], ["Si", 0.2433, 0.7536, 0.0868], ["Si", 0.4983, 0.0023, 0.0875], ["Si", 0.7494, 0.2529, 0.0866], ["Si", 0.5008, 0.5029, 0.088], ["Si", 0.7432, 0.7534, 0.0903], ["Si", 0.1237, 0.3771, 0.0444], ["Si", 0.375, 0.1304, 0.0449], ["Si", 0.1154, 0.8777, 0.0424], ["Si", 0.3722, 0.629, 0.0456], ["Si", 0.6307, 0.3856, 0.0432], ["Si", 0.8778, 0.1268, 0.0446], ["Si", 0.6245, 0.8771, 0.045], ["Si", 0.8627, 0.6334, 0.0456], ["Si", 0.0223, 0.2322, 0.0], ["Si", 0.229, 0.024, 0.0028], ["Si", 0.9366, 0.8002, 0.0052], ["Si", 0.2736, 0.4805, 0.0028], ["Si", 0.4848, 0.2771, 0.0029], ["Si", 0.7839, 0.9697, 0.0041], ["Si", 0.5122, 0.7351, 0.0017], ["Si", 0.7248, 0.5364, 0.9961], ["N", 0.9689, 0.5325, 0.7038], ["Al", 0.1328, 0.9323, 0.7562], ["O", 0.0264, 0.9153, 0.6134], ["O", 0.9986, 0.1023, 0.8505], ["Al", 0.402, 0.9654, 0.6754], ["O", 0.1274, 0.1278, 0.99], ["Al", 0.6934, 0.8817, 0.6818], ["N", 0.7167, 0.0392, 0.556], ["N", 0.3968, 0.6199, 0.6294], ["Ta", 0.0319, 0.1702, 0.5183], ["N", 0.9701, 0.2965, 0.9551], ["Al", 0.08, 0.521, 0.6588], ["O", 0.8779, 0.7871, 0.574], ["O", 0.5007, 0.6053, 0.7167], ["O", 0.292, 0.8869, 0.5504], ["N", 0.1389, 0.4125, 0.6164], ["Al", 0.3811, 0.4864, 0.5264], ["N", 0.3648, 0.3808, 0.5756], ["O", 0.7027, 0.7648, 0.9074], ["Al", 0.2901, 0.6981, 0.6684], ["O", 0.4752, 0.6112, 0.8847], ["Al", 0.5621, 0.5343, 0.6702], ["Ta", 0.1827, 0.5572, 0.8991], ["O", 0.5248, 0.8197, 0.5666], ["O", 0.4148, 0.4224, 0.4771], ["Al", 0.7453, 0.435, 0.5094], ["Al", 0.1453, 0.628, 0.5067], ["Al", 0.5846, 0.939, 0.5976], ["O", 0.4725, 0.2807, 0.7476], ["Ta", 0.8104, 0.4701, 0.8116], ["N", 0.8604, 0.3947, 0.4642], ["O", 0.767, 0.1396, 0.8029], ["Ta", 0.9297, 0.6863, 0.7346], ["Ta", 0.9487, 0.9241, 0.835], ["O", 0.0566, 0.084, 0.7708], ["Al", 0.4023, 0.5917, 0.8353], ["O", 0.9404, 0.78, 0.8683], ["Ta", 0.8027, 0.6085, 0.6486], ["O", 0.6474, 0.1891, 0.6345], ["N", 0.1305, 0.9128, 0.822], ["N", 0.8559, 0.6191, 0.7838], ["Al", 0.2278, 0.8045, 0.8523], ["O", 0.2153, 0.4982, 0.5271], ["O", 0.7171, 0.5098, 0.6941], ["N", 0.572, 0.0351, 0.8927], ["N", 0.1729, 0.1566, 0.562], ["Ta", 0.337, 0.4552, 0.6341], ["N", 0.6052, 0.6263, 0.9796], ["O", 0.6664, 0.321, 0.542], ["Ta", 0.6232, 0.181, 0.574], ["Ta", 0.1947, 0.3427, 0.5621], ["Al", 0.1464, 0.1012, 0.8221], ["O", 0.3975, 0.439, 0.8178], ["O", 0.8173, 0.9933, 0.8708], ["O", 0.8964, 0.3401, 0.8496], ["O", 0.4349, 0.7101, 0.7985], ["O", 0.6505, 0.4258, 0.8007], ["Ta", 0.4754, 0.7532, 0.7425], ["Al", 0.9384, 0.4388, 0.5873], ["N", 0.7321, 0.0296, 0.7101], ["Al", 0.3152, 0.2996, 0.8434], ["O", 0.226, 0.5433, 0.9587], ["Ta", 0.8492, 0.3851, 0.7063], ["O", 0.085, 0.9849, 0.7007], ["N", 0.0031, 0.6047, 0.4791], ["N", 0.0805, 0.1051, 0.4617], ["O", 0.9941, 0.324, 0.5509], ["Al", 0.1401, 0.9229, 0.6531], ["O", 0.9552, 0.0311, 0.54], ["O", 0.2416, 0.2493, 0.7933], ["O", 0.2428, 0.639, 0.8438], ["O", 0.2914, 0.9632, 0.9618], ["O", 0.3754, 0.3755, 0.9911], ["N", 0.8357, 0.5282, 0.5501], ["Ta", 0.7046, 0.0069, 0.771], ["O", 0.7332, 0.904, 0.6245], ["N", 0.472, 0.3884, 0.6651], ["O", 0.7641, 0.236, 0.9015], ["O", 0.2673, 0.7132, 0.4878], ["O", 0.442, 0.6309, 0.5398], ["O", 0.0676, 0.7826, 0.748], ["O", 0.6047, 0.0382, 0.4762], ["Al", 0.5158, 0.6706, 0.5898], ["O", 0.9357, 0.7439, 0.9562], ["Al", 0.0511, 0.1386, 0.7168], ["N", 0.5419, 0.9983, 0.798], ["O", 0.2088, 0.753, 0.9095], ["Al", 0.0376, 0.7533, 0.6004], ["O", 0.4617, 0.7824, 0.9522], ["O", 0.8432, 0.8978, 0.7878], ["O", 0.8752, 0.1032, 0.6289], ["N", 0.2797, 0.9971, 0.6367], ["O", 0.6295, 0.5164, 0.4824], ["O", 0.5533, 0.2288, 0.961], ["N", 0.7328, 0.0115, 0.9563], ["Al", 0.5155, 0.3442, 0.7978], ["O", 0.1811, 0.2826, 0.4947], ["Ta", 0.3172, 0.1794, 0.7423], ["N", 0.0103, 0.5348, 0.9012], ["O", 0.0741, 0.706, 0.5486], ["Ta", 0.8907, 0.6743, 0.5241], ["N", 0.801, 0.5082, 0.9495], ["O", 0.7012, 0.277, 0.7039], ["O", 0.2401, 0.405, 0.8807], ["O", 0.8784, 0.3698, 0.7645], ["Ta", 0.883, 0.3823, 0.915], ["N", 0.6444, 0.6221, 0.6243], ["O", 0.7598, 0.728, 0.488], ["Al", 0.7797, 0.1505, 0.6728], ["O", 0.3598, 0.8931, 0.8707], ["O", 0.8253, 0.1748, 0.4861], ["N", 0.4747, 0.0847, 0.5783], ["O", 0.2754, 0.1321, 0.8581], ["O", 0.7852, 0.5498, 0.8674], ["O", 0.9269, 0.2237, 0.6966], ["N", 0.8662, 0.9249, 0.4613], ["Al", 0.5696, 0.6756, 0.9219], ["Al", 0.5418, 0.2516, 0.6903], ["Al", 0.3319, 0.851, 0.926], ["Ta", 0.8661, 0.9742, 0.5912], ["Ta", 0.8739, 0.6565, 0.9068], ["O", 0.2817, 0.0191, 0.7587], ["O", 0.8619, 0.4152, 0.6373], ["O", 0.4393, 0.1167, 0.696], ["Ta", 0.3018, 0.0375, 0.5778], ["O", 0.6255, 0.8333, 0.7351], ["O", 0.1889, 0.2225, 0.7068], ["O", 0.5386, 0.909, 0.6537], ["O", 0.1549, 0.7591, 0.6445], ["N", 0.8195, 0.7487, 0.6873], ["Ta", 0.4562, 0.0474, 0.8482], ["N", 0.3471, 0.8208, 0.706], ["O", 0.9791, 0.6059, 0.6204], ["O", 0.2279, 0.5474, 0.681], ["Al", 0.4005, 0.7924, 0.5226], ["Al", 0.7565, 0.029, 0.4943], ["Al", 0.8455, 0.1734, 0.8525], ["O", 0.4726, 0.232, 0.8377], ["Al", 0.6534, 0.1436, 0.9302], ["Al", 0.7041, 0.9294, 0.9053], ["N", 0.4188, 0.8661, 0.4677]]}, "structure_after_r2scan": {"lattice_angstrom": [[10.88, 0.0, 0.0], [0.0, 10.88, 0.0], [0.0, 0.0, 31.028]], "sites_fractional": [["Si", 0.992, 0.9954, 0.4314], ["Si", 0.1902, 0.2185, 0.4446], ["Si", 0.9623, 0.4969, 0.4395], ["Si", 0.3097, 0.7743, 0.4401], ["Si", 0.5058, 0.977, 0.4422], ["Si", 0.8071, 0.2582, 0.4388], ["Si", 0.5244, 0.4783, 0.4454], ["Si", 0.7902, 0.793, 0.4391], ["Si", 0.1182, 0.3812, 0.3983], ["Si", 0.3689, 0.1212, 0.4039], ["Si", 0.1379, 0.8658, 0.3976], ["Si", 0.4003, 0.6176, 0.3977], ["Si", 0.6324, 0.3517, 0.3976], ["Si", 0.8868, 0.1276, 0.3854], ["Si", 0.6314, 0.8728, 0.3931], ["Si", 0.8695, 0.6347, 0.3916], ["Si", 0.0092, 0.2611, 0.3484], ["Si", 0.2515, 0.0013, 0.3536], ["Si", 0.0061, 0.7508, 0.3511], ["Si", 0.2549, 0.5024, 0.3546], ["Si", 0.494, 0.2424, 0.3541], ["Si", 0.7492, 0.0015, 0.3493], ["Si", 0.5047, 0.7487, 0.3506], ["Si", 0.7438, 0.4964, 0.3526], ["Si", 0.125, 0.125, 0.3068], ["Si", 0.375, 0.375, 0.3068], ["Si", 0.125, 0.625, 0.3068], ["Si", 0.375, 0.875, 0.3068], ["Si", 0.625, 0.125, 0.3068], ["Si", 0.875, 0.375, 0.3068], ["Si", 0.625, 0.625, 0.3068], ["Si", 0.875, 0.875, 0.3068], ["Si", 0.0, 0.0, 0.263], ["Si", 0.25, 0.25, 0.263], ["Si", 0.0, 0.5, 0.263], ["Si", 0.25, 0.75, 0.263], ["Si", 0.5, 0.0, 0.263], ["Si", 0.75, 0.25, 0.263], ["Si", 0.5, 0.5, 0.263], ["Si", 0.75, 0.75, 0.263], ["Si", 0.125, 0.375, 0.2191], ["Si", 0.375, 0.125, 0.2191], ["Si", 0.125, 0.875, 0.2191], ["Si", 0.375, 0.625, 0.2191], ["Si", 0.625, 0.375, 0.2191], ["Si", 0.875, 0.125, 0.2191], ["Si", 0.625, 0.875, 0.2191], ["Si", 0.875, 0.625, 0.2191], ["Si", 0.0, 0.25, 0.1753], ["Si", 0.25, 0.0, 0.1753], ["Si", 0.0, 0.75, 0.1753], ["Si", 0.25, 0.5, 0.1753], ["Si", 0.5, 0.25, 0.1753], ["Si", 0.75, 0.0, 0.1753], ["Si", 0.5, 0.75, 0.1753], ["Si", 0.75, 0.5, 0.1753], ["Si", 0.125, 0.125, 0.1315], ["Si", 0.375, 0.375, 0.1315], ["Si", 0.125, 0.625, 0.1315], ["Si", 0.375, 0.875, 0.1315], ["Si", 0.625, 0.125, 0.1315], ["Si", 0.875, 0.375, 0.1315], ["Si", 0.625, 0.625, 0.1315], ["Si", 0.875, 0.875, 0.1315], ["Si", 0.9986, 0.0017, 0.088], ["Si", 0.2486, 0.2516, 0.0878], ["Si", 0.9967, 0.503, 0.086], ["Si", 0.2427, 0.7535, 0.0864], ["Si", 0.4974, 0.0022, 0.0868], ["Si", 0.7497, 0.2517, 0.0862], ["Si", 0.5005, 0.5027, 0.0876], ["Si", 0.743, 0.7527, 0.0895], ["Si", 0.1221, 0.3737, 0.0429], ["Si", 0.3727, 0.1276, 0.0429], ["Si", 0.1136, 0.8758, 0.0408], ["Si", 0.3691, 0.6265, 0.0445], ["Si", 0.6282, 0.382, 0.0423], ["Si", 0.8747, 0.1233, 0.0429], ["Si", 0.6227, 0.8764, 0.0436], ["Si", 0.8626, 0.6304, 0.0446], ["Si", 0.0201, 0.2278, 0.9987], ["Si", 0.2255, 0.0224, 0.0002], ["Si", 0.934, 0.7983, 0.0046], ["Si", 0.2734, 0.4752, 0.0016], ["Si", 0.4831, 0.2744, 0.0011], ["Si", 0.7817, 0.9654, 0.0021], ["Si", 0.5103, 0.7321, 0.0014], ["Si", 0.7221, 0.5326, 0.9961], ["N", 0.963, 0.5309, 0.7], ["Al", 0.1304, 0.9281, 0.7553], ["O", 0.0339, 0.9092, 0.6088], ["O", 0.9871, 0.0855, 0.8504], ["Al", 0.4026, 0.961, 0.6766], ["O", 0.1254, 0.1265, 0.9856], ["Al", 0.692, 0.8752, 0.6805], ["N", 0.7232, 0.0336, 0.5523], ["N", 0.3957, 0.6142, 0.627], ["Ta", 0.0364, 0.161, 0.5187], ["N", 0.9616, 0.2911, 0.9536], ["Al", 0.0789, 0.5113, 0.6572], ["O", 0.8772, 0.7754, 0.5753], ["O", 0.5012, 0.6012, 0.714], ["O", 0.2941, 0.8811, 0.5488], ["N", 0.1414, 0.4041, 0.6145], ["Al", 0.3814, 0.4818, 0.5252], ["N", 0.3675, 0.3745, 0.5736], ["O", 0.6969, 0.7546, 0.9053], ["Al", 0.2905, 0.6912, 0.6677], ["O", 0.4677, 0.6073, 0.8847], ["Al", 0.5644, 0.5276, 0.6685], ["Ta", 0.1771, 0.5505, 0.8983], ["O", 0.528, 0.8139, 0.5649], ["O", 0.4145, 0.4223, 0.4748], ["Al", 0.7434, 0.4311, 0.5062], ["Al", 0.1467, 0.6243, 0.5057], ["Al", 0.5822, 0.9338, 0.5976], ["O", 0.4742, 0.2782, 0.7474], ["Ta", 0.8114, 0.4622, 0.8112], ["N", 0.8594, 0.3931, 0.4598], ["O", 0.7667, 0.1317, 0.7991], ["Ta", 0.9294, 0.6827, 0.7334], ["Ta", 0.9363, 0.9053, 0.8341], ["O", 0.0614, 0.0847, 0.7698], ["Al", 0.3969, 0.5869, 0.8355], ["O", 0.9336, 0.7629, 0.8657], ["Ta", 0.805, 0.6022, 0.6471], ["O", 0.6675, 0.1806, 0.6261], ["N", 0.1224, 0.9034, 0.8197], ["N", 0.8606, 0.6093, 0.7819], ["Al", 0.2207, 0.7966, 0.8515], ["O", 0.2159, 0.4942, 0.526], ["O", 0.7169, 0.5021, 0.6918], ["N", 0.566, 0.0274, 0.8904], ["N", 0.1773, 0.1478, 0.5596], ["Ta", 0.3378, 0.45, 0.6333], ["N", 0.6035, 0.6234, 0.979], ["O", 0.6643, 0.3129, 0.5348], ["Ta", 0.6252, 0.1738, 0.569], ["Ta", 0.1988, 0.337, 0.5609], ["Al", 0.1327, 0.0814, 0.8243], ["O", 0.4003, 0.4354, 0.8178], ["O", 0.8007, 0.9782, 0.8648], ["O", 0.8955, 0.3287, 0.8469], ["O", 0.4341, 0.7004, 0.7975], ["O", 0.6536, 0.4165, 0.7968], ["Ta", 0.4759, 0.746, 0.7422], ["Al", 0.9385, 0.4308, 0.5853], ["N", 0.7321, 0.0233, 0.7079], ["Al", 0.3103, 0.2961, 0.841], ["O", 0.2205, 0.5356, 0.9573], ["Ta", 0.8485, 0.3771, 0.7048], ["O", 0.0799, 0.9811, 0.699], ["N", 0.005, 0.603, 0.4772], ["N", 0.0808, 0.1047, 0.4592], ["O", 0.9951, 0.3161, 0.5482], ["Al", 0.1385, 0.9176, 0.6522], ["O", 0.9552, 0.0205, 0.5361], ["O", 0.2501, 0.2622, 0.7879], ["O", 0.2368, 0.6326, 0.8417], ["O", 0.2845, 0.9631, 0.9578], ["O", 0.3766, 0.3741, 0.9869], ["N", 0.8382, 0.5182, 0.5464], ["Ta", 0.7036, 0.9972, 0.769], ["O", 0.731, 0.9008, 0.6223], ["N", 0.4748, 0.3815, 0.6625], ["O", 0.7581, 0.2253, 0.8979], ["O", 0.2685, 0.7084, 0.486], ["O", 0.4437, 0.6256, 0.5379], ["O", 0.0706, 0.7762, 0.7436], ["O", 0.6087, 0.0377, 0.4734], ["Al", 0.5173, 0.6646, 0.5886], ["O", 0.9311, 0.7404, 0.9549], ["Al", 0.0516, 0.1354, 0.7157], ["N", 0.5389, 0.9894, 0.7955], ["O", 0.2045, 0.7468, 0.9081], ["Al", 0.0402, 0.7459, 0.5996], ["O", 0.4581, 0.7787, 0.9514], ["O", 0.8441, 0.8842, 0.7829], ["O", 0.8856, 0.0888, 0.6283], ["N", 0.2815, 0.9889, 0.6363], ["O", 0.6323, 0.5181, 0.4784], ["O", 0.5522, 0.2253, 0.959], ["N", 0.7328, 0.0041, 0.9529], ["Al", 0.5155, 0.3395, 0.7982], ["O", 0.1819, 0.2809, 0.4931], ["Ta", 0.314, 0.1769, 0.7412], ["N", 0.0038, 0.5262, 0.8989], ["O", 0.0737, 0.7033, 0.5467], ["Ta", 0.8934, 0.6682, 0.5239], ["N", 0.7934, 0.5026, 0.9473], ["O", 0.7002, 0.2691, 0.6994], ["O", 0.2341, 0.3998, 0.8779], ["O", 0.8826, 0.3646, 0.7619], ["Ta", 0.876, 0.3731, 0.913], ["N", 0.6464, 0.6122, 0.6219], ["O", 0.7663, 0.7261, 0.4867], ["Al", 0.7823, 0.1428, 0.6701], ["O", 0.3525, 0.888, 0.8684], ["O", 0.829, 0.1713, 0.4824], ["N", 0.4777, 0.0732, 0.5765], ["O", 0.2659, 0.1296, 0.8525], ["O", 0.7798, 0.5386, 0.8655], ["O", 0.9274, 0.2181, 0.6937], ["N", 0.868, 0.9234, 0.457], ["Al", 0.5638, 0.6685, 0.9222], ["Al", 0.5376, 0.2523, 0.6943], ["Al", 0.328, 0.8459, 0.9248], ["Ta", 0.8673, 0.9644, 0.59], ["Ta", 0.8659, 0.6444, 0.909], ["O", 0.281, 0.013, 0.7547], ["O", 0.8645, 0.4071, 0.6351], ["O", 0.4419, 0.115, 0.6943], ["Ta", 0.3053, 0.0287, 0.5781], ["O", 0.6256, 0.8272, 0.7334], ["O", 0.1892, 0.2172, 0.7033], ["O", 0.5371, 0.9033, 0.6527], ["O", 0.1548, 0.7527, 0.6435], ["N", 0.8188, 0.7438, 0.6845], ["Ta", 0.4523, 0.0399, 0.846], ["N", 0.3492, 0.8122, 0.7046], ["O", 0.9823, 0.5952, 0.6171], ["O", 0.2267, 0.5397, 0.6787], ["Al", 0.4045, 0.7879, 0.5218], ["Al", 0.7613, 0.0264, 0.4923], ["Al", 0.839, 0.1633, 0.8503], ["O", 0.4685, 0.2236, 0.8358], ["Al", 0.6487, 0.1352, 0.9288], ["Al", 0.6964, 0.9191, 0.904], ["N", 0.4205, 0.863, 0.4656]]}, "definitions": "The barrier for holes is the channel's valence edge less the insulator's, and that for electrons is the insulator's conduction edge less the channel's. By our own rule, the glass's valence edge passes over one filled level for every 20 anions, which in oxides usually puts it 0.2 to 0.7 eV under the highest, and with nitrogen can put it further. Its conduction edge passes over up to as many empty levels that are spread over fewer than ten atoms.", "run_times": ["r²SCAN and HSE06 on the channel's crystal in our DFT code (8 atoms): 26 s on 16 vCPUs (Intel Xeon).", "melt, quench and vibrations of the glass with PET-MAD, 6 runs (114 atoms): 4,423 to 4,719 s each on 4 vCPUs (AMD EPYC).", "r²SCAN relaxation of the glass in our DFT code, 6 runs (114 atoms): 211 to 469 s each on 16 vCPUs (AMD EPYC, Intel Xeon).", "levels of the glass in our DFT code, once with HSE06 and twice with dielectric-dependent PBE0, 6 runs (114 atoms): 229 to 441 s each on 16 vCPUs (AMD EPYC, Intel Xeon).", "melt and quench of the insulator on the channel with PET-MAD, 10 runs (229 atoms): 650 to 1,356 s each on 16 vCPUs (AMD EPYC, Intel Xeon).", "r²SCAN relaxation of the stack in our DFT code, 10 runs (229 atoms): 103 to 203 s each on 16 vCPUs (AMD EPYC, Intel Xeon)."]}